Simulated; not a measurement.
{"formula": "Mg4CdTe5", "space_group": "P3m1", "property": "Pockels effect", "method": {"name": "r²SCAN perturbation theory for χ⁽²⁾, the Raman tensors and the Born charges, and r²SCAN+rVV10 finite displacements for the vibrations at Γ, in a clamped cell at 0 K and at low optical frequency", "program": "The DFT code, with our own scripts for combining those by Veithen, Gonze and Ghosez's formula", "known_error": "In our tests on ten bulk crystals with gaps over 1.5 eV in r²SCAN, a main entry was typically 16% from the measured one and 0.6 to 1.3 times it, but three or four times off against films of AlN and GaN, and other entries were rougher."}, "notes": ["r is in Voigt's notation, with x along a and z along c. Symmetry gives the entries that aren't listed, and all change sign in the inverted crystal.", "Each largest value is over all polarisations of the light and directions of the field. The field's sense, which isn't given, is the one that makes r positive, and its parts' signs follow that.", "A field E changes the refractive index n by −n³rE/2.", "The values leave out spin–orbit coupling.", "The remaining notes are on the crystal's structure and ground state.", "The gap in r²SCAN+rVV10 is typically 20 to 30% too narrow, by our tests.", "With spin–orbit coupling a gap in r²SCAN+rVV10 is usually too narrow, so it needn't be nearer the real one than the gap without."], "caution": "The crystal's structure or ground state is in some doubt; see the notes after the results.", "structure": {"cell": {"a": 4.57, "c": 37.234}, "sites": [["Mg", "1a", 0, 0, 0], ["Mg", "1a", 0, 0, 0.199], ["Mg", "1a", 0, 0, 0.3981], ["Mg", "1a", 0, 0, 0.5997], ["Mg", "1a", 0, 0, 0.8012], ["Mg", "1b", "1/3", "2/3", 0.0995], ["Mg", "1b", "1/3", "2/3", 0.2986], ["Mg", "1b", "1/3", "2/3", 0.9005], ["Cd", "1b", "1/3", "2/3", 0.498], ["Cd", "1b", "1/3", "2/3", 0.6995], ["Te", "1a", 0, 0, 0.124], ["Te", "1a", 0, 0, 0.323], ["Te", "1a", 0, 0, 0.5247], ["Te", "1a", 0, 0, 0.7261], ["Te", "1a", 0, 0, 0.925], ["Te", "1b", "1/3", "2/3", 0.0245], ["Te", "1b", "1/3", "2/3", 0.2235], ["Te", "1b", "1/3", "2/3", 0.4221], ["Te", "1b", "1/3", "2/3", 0.6236], ["Te", "1b", "1/3", "2/3", 0.8254]], "relaxed_in": "r²SCAN+rVV10", "starting_structure": "a calculated one from the Alexandria database"}, "values": {"largest_r_pm_per_V": 1.8, "largest_n3r_pm_per_V": 22.4, "largest_n3r_over_the_permittivity_along_the_field_pm_per_V": 2.91, "of_the_largest_r": {"light_polarised": "at θ = 69° from z and φ = 30° from x", "field": "at θ = 63° from z and φ = 30° from x", "electrons_part_pm_per_V": 1.55, "ions_part_pm_per_V": 0.26, "clamped_permittivity_along_the_field": 7.72, "vibrations_that_give_most": [{"frequency_cm-1": 141, "part_pm_per_V": 0.14, "kinetic_energy": "50% on Cd and 50% on Te"}, {"frequency_cm-1": 242, "part_pm_per_V": -0.07, "kinetic_energy": "84% on Mg and 16% on Te"}]}, "r_pm_per_V": {"r33": 1.45, "r13": -1.15, "r51": -1.05, "r22": 1.04}, "electrons_parts_pm_per_V": {"r33": 2.02, "r13": -1.05, "r51": -1.05, "r22": 0.8}, "ions_parts_pm_per_V": {"r33": -0.56, "r13": -0.1, "r51": -0.01, "r22": 0.23}, "refractive_indices_for_light_polarised": {"across c": 2.316, "along c": 2.319}}, "ground_state": {"method": "r²SCAN+rVV10", "program": "dft", "energy_above_hull_meV_per_atom": 1, "magnetic_order": "none"}, "notes_on_the_results": {"notes": ["The electrons' response keeps r²SCAN's own gap, which is about 2.2 eV on its k-mesh, though a mesh can miss the band edges. The cell is clamped, as above its acoustic resonances, so the part that a piezoelectric strain adds is left out.", "The product n³r is largest for about the same light and field as r.", "The ratio of n³r to the clamped permittivity along the field is largest for about the same light and field as r.", "The remaining notes are on the crystal's structure and ground state.", "The ground state's band edges weren't searched for again with spin–orbit coupling, so its gap with that may be too wide."]}, "run_times": {"this_property": ["r²SCAN DFPT Raman tensors and χ⁽²⁾ with their ground state (20 atoms, 25 k-points, 200-point k-mesh for the density and further k-points of its own for the field's response): 25 min on 16 vCPUs (Intel Xeon).", "r²SCAN+rVV10 finite-difference Γ-point phonons with their ground state (20 atoms, 36 k-points): 4.3 min on 16 vCPUs (AMD EPYC).", "r²SCAN DFPT permittivity and Born charges with their ground state (20 atoms, 36 k-points, further k-points of its own for the field's response): 4.5 min on 4 vCPUs (AMD EPYC 9R45).", "Together these used 8.0 vCPU-hours."]}}